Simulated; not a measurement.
{"formula": "SrPd(IO3)4", "space_group": "P1", "property": "electric field gradients and quadrupole couplings", "method": {"name": "r²SCAN", "program": "dft", "known_error": "In our tests on 74 crystals, 83 quadrupole couplings of various elements lay typically 10% from the measured ones, and within 25% four times in five, though small ones can be far off."}, "notes": ["The gradients are for atoms at rest. Vzz is the tensor's principal value of largest size. A coupling is the size of eQVzz/h, for the isotope's tabulated quadrupole moment Q (Stone, IAEA, INDC(NDS)-0833, 2021). A site's number counts its element's sites in the structure's order.", "Spin–orbit coupling is left out, which can move the gradients at and beside I. In our tests it moved some heavy elements' by next to nothing, and Bi's in Bi₂Se₃ by over half.", "The remaining notes are on the crystal's structure and ground state.", "In our tests on compounds of Rh, Ir, Pd, Pt or Au with oxygen or a halogen, the gap in r²SCAN was typically 30 to 50% narrower than HSE06's, which may itself be too wide."], "structure": {"cell": {"a": 5.676, "b": 7.2, "c": 8.17, "alpha": 105.43, "beta": 96.25, "gamma": 111.8}, "sites": [["Sr", "1a", -0.0041, -0.001, 0.0035], ["Pd", "1a", 0.2152, 0.0032, 0.4552], ["I", "1a", 0.3065, 0.6377, 0.1632], ["I", "1a", 0.3077, 0.7065, 0.6874], ["I", "1a", 0.611, 0.347, 0.8366], ["I", "1a", 0.6881, 0.3066, 0.3232], ["O", "1a", 0.0256, 0.3821, 0.0755], ["O", "1a", 0.084, 0.7982, 0.5843], ["O", "1a", 0.0944, 0.7789, 0.2206], ["O", "1a", 0.1745, 0.7215, 0.8805], ["O", "1a", 0.2967, 0.237, 0.6775], ["O", "1a", 0.3334, 0.2037, 0.3197], ["O", "1a", 0.4268, 0.6378, 0.3763], ["O", "1a", 0.4616, 0.2863, 0.0137], ["O", "1a", 0.5993, 0.9545, 0.7715], ["O", "1a", 0.6361, 0.6162, 0.8901], ["O", "1a", 0.703, 0.0572, 0.2176], ["O", "1a", 0.8185, 0.3479, 0.5482]], "relaxed_in": "r²SCAN", "starting_structure": "a guess, made by putting other elements into another crystal's structure, and relaxing or resizing it with learned potentials"}, "values": {"sites": {"Sr": {"Vzz_1e21_V_per_m2": 6.06, "asymmetry": 0.7, "isotope": "87Sr", "quadrupole_coupling_size_MHz": 44.7, "highest_NQR_line_MHz": 7.14}, "Pd": {"Vzz_1e21_V_per_m2": null}, "I1": {"Vzz_1e21_V_per_m2": -52.4, "asymmetry": 0.12, "Vzz_axis": "at 59° to its shortest bond (to O)", "isotope": "127I", "quadrupole_coupling_size_MHz": 872, "highest_NQR_line_MHz": 261}, "I2": {"Vzz_1e21_V_per_m2": -55.3, "asymmetry": 0.03, "Vzz_axis": "at 58° to its shortest bond (to O)", "isotope": "127I", "quadrupole_coupling_size_MHz": 920, "highest_NQR_line_MHz": 276}, "I3": {"Vzz_1e21_V_per_m2": -51.5, "asymmetry": 0.05, "Vzz_axis": "at 60° to its shortest bond (to O)", "isotope": "127I", "quadrupole_coupling_size_MHz": 857, "highest_NQR_line_MHz": 257}, "I4": {"Vzz_1e21_V_per_m2": -53.0, "asymmetry": 0.18, "Vzz_axis": "at 57° to its shortest bond (to O)", "isotope": "127I", "quadrupole_coupling_size_MHz": 881, "highest_NQR_line_MHz": 263}, "O1": {"Vzz_1e21_V_per_m2": 14.0, "asymmetry": 0.17, "isotope": "17O", "quadrupole_coupling_size_MHz": 8.66, "highest_NQR_line_MHz": 2.58}, "O2": {"Vzz_1e21_V_per_m2": 14.5, "asymmetry": 0.68, "isotope": "17O", "quadrupole_coupling_size_MHz": 8.95, "highest_NQR_line_MHz": 2.5}, "O3": {"Vzz_1e21_V_per_m2": 13.8, "asymmetry": 0.78, "isotope": "17O", "quadrupole_coupling_size_MHz": 8.55, "highest_NQR_line_MHz": 2.34}, "O4": {"Vzz_1e21_V_per_m2": 13.9, "asymmetry": 0.1, "isotope": "17O", "quadrupole_coupling_size_MHz": 8.59, "highest_NQR_line_MHz": 2.57}, "O5": {"Vzz_1e21_V_per_m2": 13.7, "asymmetry": 0.78, "isotope": "17O", "quadrupole_coupling_size_MHz": 8.46, "highest_NQR_line_MHz": 2.32}, "O6": {"Vzz_1e21_V_per_m2": 14.2, "asymmetry": 0.66, "isotope": "17O", "quadrupole_coupling_size_MHz": 8.77, "highest_NQR_line_MHz": 2.45}, "O7": {"Vzz_1e21_V_per_m2": 13.6, "asymmetry": 0.23, "isotope": "17O", "quadrupole_coupling_size_MHz": 8.43, "highest_NQR_line_MHz": 2.5}, "O8": {"Vzz_1e21_V_per_m2": 14.0, "asymmetry": 0.12, "isotope": "17O", "quadrupole_coupling_size_MHz": 8.66, "highest_NQR_line_MHz": 2.59}, "O9": {"Vzz_1e21_V_per_m2": 14.6, "asymmetry": 0.19, "isotope": "17O", "quadrupole_coupling_size_MHz": 9.06, "highest_NQR_line_MHz": 2.7}, "O10": {"Vzz_1e21_V_per_m2": 14.0, "asymmetry": 0.21, "isotope": "17O", "quadrupole_coupling_size_MHz": 8.69, "highest_NQR_line_MHz": 2.58}, "O11": {"Vzz_1e21_V_per_m2": 14.9, "asymmetry": 0.19, "isotope": "17O", "quadrupole_coupling_size_MHz": 9.25, "highest_NQR_line_MHz": 2.75}, "O12": {"Vzz_1e21_V_per_m2": 13.4, "asymmetry": 0.37, "isotope": "17O", "quadrupole_coupling_size_MHz": 8.32, "highest_NQR_line_MHz": 2.43}}}, "ground_state": {"method": "r²SCAN", "program": "dft", "energy_above_hull_meV_per_atom": 0, "magnetic_order": "none"}, "notes_on_the_results": {"notes": ["In 10²¹ V/m², Vzz comes out as −15.0 (asymmetry 0.15) at Pd. That isn't given as a value, since it's what is left of large parts that cancel, on which our codes have disagreed.", "By Löwdin's projections, I1's p orbital along the axis of Vzz holds 1.15 electrons, and the two across it 0.85 each on average; I2's p orbital along the axis of Vzz holds 1.17 electrons, and the two across it 0.84 each on average; I4's p orbital along the axis of Vzz holds 1.18 electrons, and the two across it 0.84 each on average. These counts move charge from anions to cations, so they compare only between sites with like neighbours, and to about 0.03 electron. In our tests such counts followed large changes of a gradient, but not always those of about 10%."]}, "run_times": {"this_property": ["r²SCAN single point with electric field gradients (18 atoms, 140 k-points): 20 s on 16 vCPUs (Intel Xeon).", "r²SCAN single point (18 atoms, 140 k-points): 26 s on 16 vCPUs (Intel Xeon).", "Together these used 12 vCPU-minutes."]}}